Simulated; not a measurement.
{"formula": "NaAsSe2", "space_group": "Pbca", "property": "relaxed structure and ground state", "method": {"name": "RPBE", "program": "dft", "in_general": "The crystal is relaxed with density functional theory in a plane-wave PAW code, using RPBE, a GGA functional, with spin. DFT starts from a learned potential's guess (PET-MAD or PET-OMat) where that lies near the starting structure, and from the starting structure too where the guess goes far. A few collinear magnetic orders are tried wherever a moment survives, and the relaxation keeps the starting symmetry unless such an order lowers it. All this is at 0 K, for perfectly ordered crystals, without zero-point energy, spin–orbit coupling, a Hubbard U or long-range dispersion forces."}, "values": {"volume_Å3_per_atom": 31.33, "density_g_per_cm3": 3.39, "formation_energy_eV_per_atom": -0.524, "band_gap_eV": 1.36, "least_direct_gap_eV": 1.36, "magnetic_order": "none"}, "structure": {"cell": {"a": 6.064, "b": 26.311, "c": 12.569}, "sites": [["Na", "8c", 0.2401, 0.2542, 0.127], ["Na", "8c", 0.2383, 0.4959, 0.6271], ["As", "8c", 0.2124, 0.6013, 0.8519], ["As", "8c", 0.2677, 0.1489, 0.3518], ["Se", "8c", 0.1732, 0.1314, 0.1616], ["Se", "8c", 0.243, 0.2378, 0.3733], ["Se", "8c", 0.1932, 0.1187, 0.6616], ["Se", "8c", 0.2381, 0.5125, 0.8734]], "relaxed_in": "RPBE", "starting_structure": "a measured one from the Crystallography Open Database", "before_relaxation": {"space_group": "Pbca", "cell": {"a": 5.83, "b": 24.27, "c": 11.82}, "sites": [["Na", "8c", 0.199, 0.2481, 0.1247], ["Na", "8c", 0.2401, 0.5007, 0.6266], ["As", "8c", 0.2122, 0.6122, 0.8565], ["As", "8c", 0.2252, 0.1385, 0.3559], ["Se", "8c", 0.1426, 0.1219, 0.1553], ["Se", "8c", 0.2031, 0.2331, 0.3734], ["Se", "8c", 0.2068, 0.1284, 0.6553], ["Se", "8c", 0.2405, 0.5182, 0.8761]]}}, "measured": ["Measured at an unlisted temperature: a = 5.830 Å, b = 24.270 Å and c = 11.820 Å (Eisenmann and Schäfer, Zeitschrift für anorganische und allgemeine Chemie 456, 87, 1979; COD 1527333). The relaxed volume is 19.9% larger. In the measured cell, the relaxed fractional coordinates put the farthest atom 0.36 Å from its measured place. One Na atom's nearest neighbours in the measured crystal include Se at 3.02 Å, and in the relaxed one those two lie 3.38 Å apart."], "notes_on_the_results": {"notes": ["Relaxed NaAsSe₂: space group Pbca, 64 atoms in the primitive cell, 31.33 Å³ per atom, 3.39 g/cm³", "Neighbours: Na1 and Na2 have 6 Se at 3.04 to 3.40 Å [NaSe₆ octahedron, uneven bonds, angles 74 to 105°]. As1 and As2 have 3 Se at 2.36 to 2.51 Å [AsSe₃ trigonal pyramid]. Se1 and Se3 have 2 As at 2.50 to 2.51 Å (105° apart) and 2 Na at 3.28 to 3.40 Å. Se2 and Se4 have 1 As at 2.36 Å and 4 Na at 3.04 to 3.20 Å.", "Formation energy: −0.524 eV per atom, from bcc Na (space group Im-3m), grey As (space group R-3m) and trigonal Se (space group P3_121).", "Magnetism: no moments survive from a start with parallel spins.", "Band gap (RPBE): 1.36 eV, direct, at Γ."]}, "run_times": {"this_calculation": ["The learned potential PET-MAD, first guess at the structure, which DFT may not use (64 atoms): 12 s on 4 vCPUs (Intel Xeon).", "RPBE single point (64 atoms, 8 k-points, spin-polarised): 38 s on 16 vCPUs (AMD EPYC).", "RPBE relaxation, 3 runs (64 atoms): from 50 s (20 k-points, 2 steps) to 85 s (8 k-points, 10 steps) on 16 vCPUs, summing to 3.5 min.", "RPBE single point with band energies, 2 runs (64 atoms, 6 k-points): 30 s (bands at 8 k-points) and 86 s (bands at 36 k-points) on 16 vCPUs (AMD EPYC).", "Together these used 99 vCPU-minutes."]}}